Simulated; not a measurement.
{"formula": "Sm3Si2O6Cl5", "space_group": "C2/m", "property": "refractive index and optical absorption", "method": {"name": "r²SCAN by independent particles, moved to HSE06's gap, without excitons, local fields, phonons or spin–orbit coupling", "program": "our DFT code"}, "notes": ["The 4f electrons of Sm are held in the core, so every transition from or to them is missing, and the real crystal can absorb light below these onsets.", "The onsets share the error of HSE06's gap. In our tests on 19 crystals other than halides to which it gave over 6 eV, HSE06 missed the measured gap, mostly an edge of absorption, by 0.65 eV on average, and was usually too narrow.", "Coordinates of k are in the reciprocal axes of the conventional cell.", "The remaining notes are on the crystal's structure and ground state.", "Sm is calculated as trivalent, with its 4f electrons held in the core, so their moment and levels are left out. Its PAW file is pslibrary's, regenerated with an added f projector that was set by agreement with VASP.", "Sm's empty 4f level may really lie below the conduction band, and narrow the gap.", "The gap in r²SCAN is usually too narrow, unless a real 4f level lies inside it."], "values": {"refractive_index_at_long_wavelengths": 1.73, "electronic_permittivity": 2.99, "refractive_index_at_589_nm": 1.75, "refractive_index_at_589_nm_by_polarisation": {"at 11° from a": 1.73, "at 24° from c": 1.74, "along b": 1.79}, "birefringence_at_long_wavelengths": 0.048, "birefringence_at_589_nm": 0.054, "abbe_number": 45, "onset_of_direct_absorption_at_1_per_μm_eV": 6.3, "onset_above_band_gap_eV": 0.23, "onset_of_direct_absorption_at_10_per_μm_eV": 6.65, "direct_absorption_at_589_nm_per_μm": 0, "efficiency_of_an_ideal_solar_cell_0.5_μm_thick_by_direct_absorption_percent": 0.0}, "structure": {"cell": {"a": 10.64, "b": 10.579, "c": 11.913, "beta": 103.1}, "sites": [["Sm", "4e", 0.25, 0.25, 0], ["Sm", "8j", 0.1665, 0.248, 0.6687], ["Si", "8j", 0.036, 0.1445, 0.1419], ["O", "4g", 0, 0.1465, 0], ["O", "4i", 0.0464, 0, 0.1865], ["O", "8j", 0.086, 0.2155, 0.828], ["O", "8j", 0.1736, 0.2147, 0.1719], ["Cl", "4i", 0.2314, 0, 0.6684], ["Cl", "4i", 0.3157, 0, 0.0036], ["Cl", "4i", 0.3819, 0, 0.3588], ["Cl", "8j", 0.106, 0.2127, 0.4203]], "relaxed_in": "r²SCAN", "starting_structure": "a calculated one from the Materials Project"}, "ground_state": {"method": "r²SCAN", "program": "our DFT code", "energy_above_hull_meV_per_atom": 12, "magnetic_order_without_4f_moments": "none"}, "notes_on_the_results": {"notes": ["Every transition is moved up by 0.95 eV, which makes the least direct gap 6.14 eV, as in HSE06. The band gap in HSE06 is 6.07 eV, and without phonons nothing is absorbed between the two.", "The transition across r²SCAN's least direct gap, at a point near k = (0.75, 0, −0.13), is forbidden or nearly so: its Kane energy 2|p|²/m is under 0.01 eV. The first transition at that point whose mean Kane energy is 1 eV or more lies 0.72 eV higher.", "Some polarisation reaches 1 per μm at 6.20 eV, and at 6.59 eV all of them do, a spread of 0.39 eV. The first polarisation lies along b and the last perpendicular to the ab plane, 90° apart.", "Up to 13 eV, the mean ε₂, smoothed, has peaks of 3.5 at 7.8 eV and 4.1 at 9.1 eV."], "on_the_method": {"known_error": "We have no test with 4f electrons held in the core, and in our tests on 54 other crystals with direct gaps over 1.2 eV, it missed the refractive index measured below the gap by 3% on average."}}, "run_times": {"this_property": ["Our DFT code, HSE06 single point with band energies (32 atoms, 12 k-points, bands at 5 k-points): 3.1 min on 32 vCPUs (AMD EPYC).", "Our DFT code, r²SCAN single point with independent-particle optics, 2 runs (32 atoms, 30 k-points): 26 s (1 k-point for the optics, 103 empty bands) and 12 min (155 empty bands) on 16 vCPUs (AMD EPYC).", "Together these used 4.9 vCPU-hours."]}}